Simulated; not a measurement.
{"formula": "CsKCuAs", "space_group": "P2_1/m", "property": "Bader charges", "method": {"name": "r²SCAN+rVV10, with Bader's analysis of the density", "program": "our DFT code", "known_error": "In our tests on over 100 crystals, our DFT code's and VASP's mean charges of an element differed by 0.01 e in the median, and by about 0.3 e at most, in perchlorates, where our DFT code's match a calculation with all the electrons."}, "notes": ["A Bader charge is not an oxidation state: in a salt it's usually smaller, and in an alloy it also counts how the atoms share the space.", "Our own script averages the atoms' charges, and gives any maximum of the density on a bond between two like atoms of a non-metal or metalloid to those atoms."], "caution": "The crystal's structure or ground state is in some doubt; see the notes after the results.", "structure": {"cell": {"a": 5.977, "b": 5.926, "c": 7.294, "beta": 111.47}, "sites": [["Cs", "2e", 0.4224, 0.25, 0.8257], ["K", "2e", 0.7745, 0.25, 0.5184], ["Cu", "2a", 0, 0, 0], ["As", "2e", 0.1582, 0.25, 0.2595]], "relaxed_in": "r²SCAN+rVV10", "starting_structure": "a calculated one from the Open Quantum Materials Database"}, "values": {"mean_charges_e": {"Cs": 0.67, "K": 0.74, "Cu": -0.1, "As": -1.31}, "mean_basin_volumes_Å3": {"Cs": 36.8, "K": 21.9, "Cu": 20.5, "As": 41.0}}, "ground_state": {"method": "r²SCAN+rVV10", "program": "our DFT code", "energy_above_hull_meV_per_atom": 0, "magnetic_order": "none"}, "notes_on_the_results": {"notes": ["The remaining notes are on the crystal's structure and ground state.", "At its size, the gap in r²SCAN+rVV10 is typically 20 to 40% too narrow, by our tests, and can be under half the real one."]}, "run_times": {"this_property": ["Our DFT code, r²SCAN+rVV10 single point with Bader charges (8 atoms, 160 k-points): 29 s on 4 vCPUs (Intel Xeon)."]}}